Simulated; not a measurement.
{"material": "amorphous SiO₂/largely crystalline HfO₂ with an oxide layer of 50% Ag and 50% V", "family": "dipole layers between amorphous silica and largely crystalline hafnia", "design": {"dopant": "Ag", "codopant": "V", "share": 50}, "added_cations_1e14_per_cm2": {"Ag": 3.63, "V": 3.63}, "method": "Learned potentials made this structure. NEP89 quenched the two films, and PET-MAD relaxed them, and then, with every mass set to 25 u, melted the middle of the stack at 5000 K, held it at 3200 K for 4.5 ps, cooled it to 1400 K in 9 ps and then to 100 K, and relaxed it. r²SCAN at 500 eV (PAW, Γ point, dipole correction) then relaxed it for up to 12 steps, towards 0.12 eV/Å. Atoms tagged 0 stayed where the potentials put them, and those tagged 2 moved as one body. The undoped stacks' and crystalline oxides' values were calculated beforehand in the DFT code, with the same PAW files. A threshold shift is the vacuum step of a blank, which is the same stack with a layer of HfO₂, less this stack's.", "check_against_measurements": "This method missed its check: for six elements, differences between mean shifts were 0.32 V off, where 0.25 was allowed and predicting no change gives 0.44. That supports a large change's direction, and not its size. The other quantities are unchecked. No measured shift was compared for Ag. No measured shift was compared for V.", "limits": "There is no silicon channel, gate metal or fixed charge, and the layer was put at the interface by hand. The potentials have no explicit long-range electrostatics. PET-MAD's energies favour large dipoles more than r²SCAN's do, so it probably exaggerates differences between layers. The slab's free faces can set its gap. The melt's height is fixed by an assumed volume for each oxide, which the added thickness mostly repeats.", "note": "This is one small glass. Its step scatters from glass to glass by 0.6 to 1.2 V, depending on the layer, so only the mean of many is a prediction. A state's shares are as the DFT code divides it among the atoms, and another division would give other shares.", "zero_of_the_shifts": "The blank only adds HfO₂ to HfO₂, which should shift nothing, yet its vacuum step lies 0.26 ± 0.05 V from that of the stack with no layer, for an unknown cause. So the zero of these shifts is unsure by about that much, and those from the blank were mostly more negative than the measured ones.", "threshold_shift_of_all_cells_V": {"mean": -0.588, "standard_error": 0.077, "cells": 123, "mean_from_the_stack_with_no_layer": -0.32}, "r2SCAN": {"vacuum_step_hafnia_less_silica_eV": -0.464, "slab_gap_eV": 1.931, "highest_filled_state_shares": {"O": 0.49, "Si": 0.0, "Hf": 0.03, "V": 0.0, "Ag": 0.47}, "lowest_empty_state_shares": {"O": 0.28, "Si": 0.0, "Hf": 0.03, "V": 0.68, "Ag": 0.0}, "threshold_shift_V": -0.813, "largest_force_left_eV_per_angstrom": 0.074, "dopants": {"Ag": {"effective_coordination_number": 3.36, "oxygen_bond_angstrom": 2.308, "share_of_its_oxygens_on_Si": 0.14, "share_of_its_oxygens_on_Hf": 0.79}, "V": {"effective_coordination_number": 3.94, "oxygen_bond_angstrom": 1.721, "share_of_its_oxygens_on_Si": 0.12, "share_of_its_oxygens_on_Hf": 0.75}}, "Si_O_Si_bridges": 46, "oxygens_on_one_Si": 4, "O_O_bonds": 0}, "structure_from_the_learned_potentials": {"cell_angstrom": [10.5, 10.5, 29.0], "elements": "O O O O O O Si O Si Si Si O O O O O Si Si Si O O O O O O Si Si Si O O O Si O O O O Si O O O O Si O O O O Si Si O O Si Si O O Si O O O O O Si Si Si Si O O O Si O O O Si O O Hf O O Hf Hf Hf O O O Hf O O O O Hf O O O Hf O O Hf O O O O Hf O Hf O O Hf O O O O O O Hf Hf Hf O Hf Hf O O O Hf Hf O Hf O O O Hf O Hf O O O O O O O O Hf Hf O O Hf O O V O Ag O Ag O O O O V O V Ag V O O O Ag", "tags": "01000110010010111010110110011101111010000110111101110000110000011010101022221112112112212212212122211122122221112211111112221112121121212122221111111111111111111111", "positions_angstrom": [[2.609, 7.785, 8.109], [5.262, 2.632, 12.22], [5.663, 5.964, 8.326], [4.306, 8.141, 6.161], [8.296, 1.01, 5.997], [0.404, 10.41, 15.817], [8.544, 1.635, 11.402], [8.242, 5.737, 7.321], [5.286, 4.387, 8.26], [9.71, 4.296, 11.515], [10.488, 8.053, 6.275], [6.395, 3.799, 7.25], [2.852, 3.309, 11.861], [2.153, 3.563, 5.541], [5.347, 3.78, 9.754], [1.174, 9.849, 9.309], [2.122, 4.659, 11.425], [8.825, 5.439, 5.834], [1.284, 8.263, 8.938], [3.838, 4.085, 7.598], [4.934, 1.186, 10.034], [2.883, 6.047, 11.797], [0.274, 1.742, 5.83], [7.292, 2.224, 10.562], [5.619, 9.723, 12.325], [6.728, 1.001, 6.328], [0.624, 3.317, 6.075], [4.1, 9.873, 12.888], [7.685, 6.86, 9.643], [9.695, 0.846, 10.581], [6.477, 1.127, 7.955], [5.787, 0.195, 9.084], [0.656, 4.646, 12.139], [6.873, 9.917, 10.033], [3.46, 3.062, 14.362], [6.797, 8.0, 7.345], [0.803, 3.526, 9.189], [1.538, 8.068, 5.757], [9.853, 0.628, 8.025], [2.889, 5.972, 6.085], [6.051, 10.086, 5.904], [2.213, 7.544, 11.805], [1.211, 1.972, 9.429], [4.785, 4.361, 5.181], [3.464, 0.86, 12.732], [1.903, 4.535, 9.815], [3.765, 2.462, 12.892], [0.25, 0.674, 9.354], [9.567, 6.902, 5.537], [9.894, 3.87, 9.949], [7.058, 9.65, 11.629], [7.689, 6.716, 11.246], [9.976, 4.324, 5.505], [4.895, 9.647, 8.225], [7.15, 6.618, 8.138], [6.222, 2.207, 5.344], [6.364, 6.118, 11.979], [1.344, 7.605, 10.426], [7.487, 4.775, 5.072], [0.604, 3.731, 7.629], [3.409, 4.463, 6.064], [5.507, 8.925, 6.907], [6.265, 3.812, 5.63], [5.688, 2.495, 10.668], [3.249, 8.769, 12.017], [0.049, 7.833, 7.926], [9.112, 2.93, 12.228], [2.859, 7.511, 6.525], [7.857, 8.248, 11.838], [9.984, 9.557, 5.926], [7.931, 0.398, 12.332], [9.77, 0.587, 6.418], [8.861, 3.53, 21.914], [1.868, 8.782, 21.921], [7.111, 10.195, 22.4], [3.611, 1.136, 23.928], [8.395, 5.12, 18.098], [2.103, 3.738, 15.782], [3.704, 0.795, 17.874], [5.363, 2.282, 23.502], [1.828, 0.45, 18.603], [0.312, 2.981, 15.845], [3.616, 8.827, 23.88], [0.43, 1.48, 17.248], [4.518, 9.403, 17.6], [1.864, 6.06, 22.112], [7.114, 6.386, 23.924], [8.962, 8.186, 17.598], [7.113, 4.945, 22.398], [1.864, 3.532, 21.917], [4.936, 7.098, 19.315], [5.366, 3.528, 21.916], [3.612, 10.194, 22.403], [6.356, 7.031, 16.861], [8.863, 8.779, 21.918], [6.573, 6.1, 18.669], [0.114, 6.386, 23.926], [5.362, 0.808, 22.114], [7.113, 1.137, 23.924], [1.279, 8.637, 17.697], [8.012, 7.584, 15.917], [2.679, 7.659, 15.521], [8.862, 2.283, 23.499], [3.614, 3.577, 23.874], [1.989, 7.157, 19.533], [1.865, 7.531, 23.504], [1.863, 0.809, 22.113], [0.112, 1.137, 23.926], [3.615, 6.384, 23.924], [4.254, 1.858, 19.387], [7.879, 6.109, 14.541], [7.222, 2.43, 19.052], [0.113, 10.196, 22.402], [3.613, 4.945, 22.398], [8.628, 9.31, 19.475], [2.492, 1.957, 16.752], [5.315, 3.44, 19.795], [1.968, 5.272, 19.387], [7.367, 7.757, 19.602], [8.313, 1.738, 16.496], [3.637, 4.614, 20.275], [5.364, 7.532, 23.5], [1.863, 2.282, 23.502], [0.112, 8.828, 23.877], [5.467, 8.89, 19.702], [3.673, 9.807, 20.208], [7.027, 4.754, 20.286], [8.863, 0.806, 22.112], [1.824, 9.09, 19.722], [5.361, 8.78, 21.915], [4.911, 8.379, 15.817], [7.053, 10.16, 20.377], [5.364, 6.057, 22.109], [0.123, 4.849, 20.193], [7.111, 8.828, 23.874], [10.131, 2.57, 18.719], [7.113, 3.579, 23.876], [5.406, 4.503, 18.145], [0.11, 3.579, 23.873], [0.113, 4.947, 22.399], [8.864, 7.532, 23.503], [8.864, 6.058, 22.112], [0.018, 9.705, 20.311], [8.894, 3.883, 19.568], [9.77, 10.392, 17.988], [4.183, 9.593, 14.47], [6.318, 5.823, 13.756], [1.349, 5.461, 14.835], [5.429, 3.777, 16.101], [5.507, 1.55, 16.94], [8.902, 4.194, 16.101], [8.844, 5.649, 11.654], [2.159, 4.701, 17.524], [6.837, 8.988, 15.264], [6.021, 4.268, 14.098], [1.295, 7.132, 14.793], [7.164, 10.223, 18.031], [10.456, 9.139, 16.874], [7.859, 0.503, 14.694], [7.086, 1.359, 17.62], [10.224, 7.774, 15.488], [1.222, 7.609, 13.104], [5.116, 6.789, 14.477], [1.537, 2.24, 20.106]]}, "structure_after_r2SCAN": {"cell_angstrom": [10.5, 10.5, 29.0], "elements": "O O O O O O Si O Si Si Si O O O O O Si Si Si O O O O O O Si Si Si O O O Si O O O O Si O O O O Si O O O O Si Si O O Si Si O O Si O O O O O Si Si Si Si O O O Si O O O Si O O Hf O O Hf Hf Hf O O O Hf O O O O Hf O O O Hf O O Hf O O O O Hf O Hf O O Hf O O O O O O Hf Hf Hf O Hf Hf O O O Hf Hf O Hf O O O Hf O Hf O O O O O O O O Hf Hf O O Hf O O V O Ag O Ag O O O O V O V Ag V O O O Ag", "tags": "01000110010010111010110110011101111010000110111101110000110000011010101022221112112112212212212122211122122221112211111112221112121121212122221111111111111111111111", "positions_angstrom": [[2.609, 7.785, 8.109], [5.267, 2.521, 12.179], [5.663, 5.964, 8.326], [4.306, 8.141, 6.161], [8.296, 1.01, 5.997], [0.409, 10.044, 15.708], [8.54, 1.591, 11.388], [8.242, 5.737, 7.321], [5.286, 4.387, 8.26], [9.741, 4.233, 11.496], [10.488, 8.053, 6.275], [6.395, 3.799, 7.25], [2.856, 3.17, 11.85], [2.153, 3.563, 5.541], [5.356, 3.756, 9.743], [1.154, 9.8, 9.339], [2.167, 4.54, 11.411], [8.825, 5.439, 5.834], [1.282, 8.224, 8.951], [3.838, 4.085, 7.598], [4.934, 1.156, 10.008], [2.942, 5.928, 11.747], [0.274, 1.742, 5.83], [7.304, 2.188, 10.526], [5.632, 9.612, 12.299], [6.728, 1.001, 6.328], [0.624, 3.317, 6.075], [4.116, 9.715, 12.881], [7.717, 6.835, 9.624], [9.708, 0.818, 10.58], [6.477, 1.127, 7.955], [5.802, 0.176, 9.075], [0.696, 4.545, 12.107], [6.882, 9.873, 10.003], [3.522, 2.903, 14.337], [6.797, 8.0, 7.345], [0.827, 3.468, 9.176], [1.538, 8.068, 5.757], [9.853, 0.628, 8.025], [2.889, 5.972, 6.085], [6.051, 10.086, 5.904], [2.242, 7.411, 11.775], [1.24, 1.914, 9.388], [4.785, 4.361, 5.181], [3.498, 0.712, 12.739], [1.95, 4.441, 9.801], [3.789, 2.314, 12.862], [0.253, 0.636, 9.353], [9.567, 6.902, 5.537], [9.92, 3.797, 9.934], [7.064, 9.581, 11.595], [7.731, 6.647, 11.223], [9.976, 4.324, 5.505], [4.895, 9.647, 8.225], [7.15, 6.618, 8.138], [6.222, 2.207, 5.344], [6.418, 5.967, 11.892], [1.356, 7.51, 10.406], [7.487, 4.775, 5.072], [0.604, 3.731, 7.629], [3.409, 4.463, 6.064], [5.507, 8.925, 6.907], [6.265, 3.812, 5.63], [5.699, 2.455, 10.636], [3.264, 8.647, 11.97], [0.049, 7.833, 7.926], [9.106, 2.888, 12.212], [2.859, 7.511, 6.525], [7.864, 8.181, 11.813], [9.984, 9.557, 5.926], [7.918, 0.339, 12.285], [9.77, 0.587, 6.418], [8.753, 3.022, 21.82], [1.76, 8.273, 21.827], [7.003, 9.687, 22.305], [3.503, 0.627, 23.834], [8.344, 4.691, 18.008], [2.067, 3.433, 15.742], [3.698, 0.405, 17.699], [5.255, 1.774, 23.408], [1.828, 0.055, 18.463], [0.298, 2.644, 15.73], [3.509, 8.318, 23.785], [0.418, 1.12, 17.117], [4.53, 9.001, 17.531], [1.756, 5.551, 22.017], [7.006, 5.878, 23.83], [8.966, 7.82, 17.512], [7.005, 4.437, 22.304], [1.756, 3.023, 21.823], [4.858, 6.599, 19.209], [5.258, 3.02, 21.821], [3.504, 9.686, 22.309], [6.354, 6.669, 16.746], [8.755, 8.271, 21.824], [6.509, 5.661, 18.54], [0.007, 5.877, 23.832], [5.254, 0.3, 22.02], [7.006, 0.628, 23.83], [1.271, 8.245, 17.597], [7.999, 7.277, 15.831], [2.713, 7.376, 15.468], [8.754, 1.774, 23.405], [3.506, 3.069, 23.779], [1.881, 6.747, 19.456], [1.757, 7.022, 23.41], [1.756, 0.301, 22.019], [0.005, 0.629, 23.832], [3.507, 5.876, 23.83], [4.297, 1.373, 19.233], [7.891, 5.878, 14.388], [7.168, 2.021, 18.938], [0.005, 9.688, 22.308], [3.506, 4.437, 22.304], [8.536, 8.906, 19.347], [2.486, 1.632, 16.639], [5.23, 3.02, 19.691], [1.864, 4.869, 19.35], [7.284, 7.339, 19.427], [8.32, 1.442, 16.39], [3.535, 4.128, 20.175], [5.256, 7.023, 23.406], [1.755, 1.774, 23.408], [0.004, 8.319, 23.783], [5.35, 8.392, 19.656], [3.572, 9.326, 20.144], [6.926, 4.318, 20.177], [8.755, 0.298, 22.017], [1.73, 8.678, 19.625], [5.254, 8.271, 21.821], [4.897, 8.029, 15.729], [6.928, 9.694, 20.251], [5.256, 5.549, 22.015], [0.024, 4.408, 20.12], [7.003, 8.32, 23.78], [10.075, 2.171, 18.594], [7.005, 3.071, 23.782], [5.332, 4.057, 18.018], [0.002, 3.07, 23.779], [0.005, 4.438, 22.305], [8.756, 7.023, 23.408], [8.756, 5.55, 22.018], [-0.082, 9.274, 20.207], [8.82, 3.442, 19.468], [9.775, 10.026, 17.892], [4.196, 9.352, 14.443], [6.339, 5.548, 13.651], [1.396, 5.185, 14.749], [5.449, 3.452, 15.949], [5.5, 1.141, 16.747], [8.85, 3.828, 15.976], [8.923, 5.615, 11.6], [2.068, 4.36, 17.477], [6.822, 8.662, 15.165], [6.157, 3.969, 13.979], [1.32, 6.851, 14.74], [7.234, 9.893, 17.868], [10.45, 8.797, 16.796], [7.776, 0.172, 14.651], [7.065, 1.011, 17.477], [10.232, 7.426, 15.404], [1.26, 7.412, 13.074], [5.089, 6.447, 14.383], [1.514, 1.752, 20.0]]}, "run_times": ["melt and quench of 2 cells with the learned potential PET-MAD, 64 runs (164 atoms): 2,254 to 5,257 s each on 4 vCPUs (AMD EPYC, Intel Xeon).", "r²SCAN relaxation, 126 runs (164 atoms): 85 to 1,202 s each on 16 vCPUs (AMD EPYC, Intel Xeon).", "HSE06 single point, 4 runs (164 atoms): 884 to 1,703 s each on 16 vCPUs (Intel Xeon)."]}